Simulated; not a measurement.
{"formula": "HgIn2Te2", "space_group": "P2_1/m", "property": "lattice thermal conductivity", "of": {"temperature_K": 600}, "method": {"name": "the phonons' Boltzmann equation by relaxation times, with three-phonon and isotope scattering but none by electrons, and wave-like tunnelling between branches, on forces from r²SCAN+rVV10", "program": "The DFT code and phono3py 4.13, with our own scripts for the force constants", "known_error": "In our tests near 300 K, some in PBEsol, crystals that were too anharmonic for this method or had imaginary modes came out at 0.3 to 4 times the measured value."}, "notes": ["The crystal is taken as perfectly ordered, and any mixing of its elements on one kind of site, as in a solid solution, would usually lower the conductivity, and greatly if their masses differ widely.", "An element's sites are numbered in the order in which the structure lists them.", "The supercells' electrons are smeared by 0.2 eV, which weakens any anomaly that comes from the Fermi surface.", "Wavevectors q are in the reciprocal axes of the conventional cell.", "The values leave out spin–orbit coupling."], "caution": "Some of these results are doubtful; see the notes after them.", "values": {"conductivity_W_per_m_K": null}, "structure": {"cell": {"a": 6.159, "b": 4.251, "c": 11.544, "beta": 94.18}, "sites": [["Hg", "2e", 0.2003, 0.25, 0.0392], ["In", "2e", 0.738, 0.25, 0.3929], ["In", "2e", 0.7892, 0.25, 0.7873], ["Te", "2e", 0.2378, 0.25, 0.4047], ["Te", "2e", 0.2904, 0.25, 0.788]], "relaxed_in": "r²SCAN+rVV10", "starting_structure": "a calculated one from the Alexandria database"}, "ground_state": {"method": "r²SCAN+rVV10", "program": "dft", "energy_above_hull_meV_per_atom": 86, "magnetic_order": "none"}, "notes_on_the_results": {"notes": ["The conductivity isn't settled, since the fitted force constants give imaginary phonons, among them one of 5i cm⁻¹ at q = (0, 0, 1/2) (in the Brillouin zone of P2_1/m), moving the atoms mostly along b, with 41% of its kinetic energy on Te (23% on Te2 and 18% on Te1), 36% on In (20% on In1 and 16% on In2) and 23% on Hg, which may be the fit's error or a real instability.", "With the imaginary modes simply left out, phono3py gives 0.42 W/(m K) at 600 K, as a mean over directions, with principal values from 0.33 to 0.60. That is by relaxation times and tunnelling, and without four-phonon scattering. It may be far off, and counts as no value. In our test in DFT, five real crystals with modes of up to 110i cm⁻¹ came out at 0.3 to 1.9 times their measured conductivities.", "In r²SCAN+rVV10 the crystal has no gap, or one of under 0.1 eV. Heat that electrons carry, which is most of a good metal's, is left out, and so is their scattering of phonons. In our test, InAs, InSb and black phosphorus, whose calculated gaps are under 0.1 eV, came within 13% of their measured conductivities. Cu, TiC and θ-TaN came within 15% of the lattice's part in published calculations that have that scattering, but W was 4 times as high. Al was about 2 to 3.5 times as high as published even without it. TiN, HfN, TaC and NbC, which were checked for their high values, were 4 to 9 times as high as published lattice parts.", "Its harmonic spectrum, by frozen waves, leaves it unsettled whether any mode is imaginary. The lowest came out at 5i cm⁻¹ at q = (0, 0, 1/2)."]}, "run_times": {"this_property": ["Drawing of randomly displaced supercells: 1 s on 4 vCPUs (AMD EPYC).", "r²SCAN+rVV10 single point, 146 runs: from 16 s (30 atoms, 16 k-points) to 71 s (50 atoms, 36 k-points) on 16 vCPUs (AMD EPYC), summing to 72 min.", "phono3py, harmonic phonons, after a fit of force constants to given forces (10 atoms, 935 q-points): 47 s on 16 vCPUs (AMD EPYC).", "phono3py, phonon Boltzmann transport by relaxation times with three-phonon scattering, after a fit of force constants to given forces (10 atoms, 935 q-points): 3.9 min on 16 vCPUs (AMD EPYC).", "Together these used 21 vCPU-hours."]}}